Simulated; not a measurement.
{"formula": "LiNpSn2Cl8", "space_group": "P-1", "property": "Mössbauer parameters", "of": {"nucleus": "119Sn"}, "method": {"name": "r²SCAN", "program": "dft", "known_error": "In our tests its isomer shifts missed 27 measured ones by 0.12 mm/s on average, and its splittings were typically a quarter off, and too large for tin(II)."}, "notes": ["The parameters are for atoms at rest. Velocities are for the γ ray of 23.87 keV. They are calculated without the U, on the structure and in the magnetic order that r²SCAN+U gave. The splitting has the sign of eQVzz, for the excited level's tabulated quadrupole moment Q of −132 mb (Stone, IAEA, INDC(NDS)-0833, 2021).", "The hyperfine field rests on the calculated magnetic order, leaves out its orbital and dipolar parts, and isn't given as a value. At Sb in Pd₂MnSb it was 15% too large (Phys. Rev. C 13, OSTI 7362589).", "The isomer shift is against CaSnO₃ or SnO₂, from the density at the nucleus by a straight line that is fitted to the measured shifts of 27 sites. How well it ranks similar crystals hasn't been tested.", "Spin–orbit coupling is left out, which can move the gradients at and beside Np and Sn. In our tests it moved some heavy elements' by next to nothing, and Bi's in Bi₂Se₃ by over half.", "The gradients are those of the magnetic state, whose order, uneven filling of the orbitals or slight distortion can give a site a gradient or an asymmetry that the structure's symmetry forbids.", "The remaining notes are on the crystal's structure and ground state.", "The ground state's moments on neptunium are the spins alone, without the orbital moments that spin–orbit coupling brings. The real moments on neptunium, and their order, may be quite different, or they may vanish.", "With spin–orbit coupling a gap in r²SCAN+U is usually too narrow, so it needn't be nearer the real one than the gap without.", "r²SCAN+U can choose the wrong magnetic order, or give one to a crystal that really has none."], "caution": "The crystal's structure or ground state is in some doubt; see the notes after the results.", "values": {"sites": {"Sn": {"isomer_shift_mm_per_s": 4.13, "quadrupole_splitting_mm_per_s": 0.86, "Vzz_1e21_V_per_m2": -10.4, "asymmetry": 0.14, "Vzz_axis": "at 14° to its shortest bond (to Cl)", "contact_hyperfine_field_T": null}}}, "structure": {"cell": {"a": 6.401, "b": 6.322, "c": 8.674, "alpha": 91.33, "beta": 87.12, "gamma": 91.03}, "sites": [["Li", "1a", 0, 0, 0], ["Np", "1b", 0, 0, 0.5], ["Sn", "2i", 0.4986, 0.5185, 0.7649], ["Cl", "2i", 0.1632, 0.8428, 0.7628], ["Cl", "2i", 0.2839, 0.8543, 0.2688], ["Cl", "2i", 0.2412, 0.3573, 0.5456], ["Cl", "2i", 0.2587, 0.3389, 0.9704]], "relaxed_in": "r²SCAN+U (U = 1 eV on Np)", "starting_structure": "a calculated one from the Alexandria database"}, "ground_state": {"method": "r²SCAN+U", "program": "dft", "energy_above_hull_meV_per_atom": 68, "magnetic_order": "ferromagnetic", "kind_of_order_is_decided_in_this_method": false}, "notes_on_the_results": {"notes": ["At Sn the calculation gives a contact hyperfine field of −1.7 T, counted as positive along the crystal's net spin moment.", "By Löwdin's projections, Sn's valence shell holds 1.92 s and 1.32 p electrons, of which the p orbital along the axis of Vzz holds 0.48 electrons, and the two across it 0.42 each on average. These counts move charge from anions to cations, so they compare only between sites with like neighbours, and to about 0.03 electron. In our tests an imbalance of under 0.2 electron followed the gradient poorly. In a few test crystals an s electron was worth about +3.6 mm/s of shift, and a p electron −0.4.", "The remaining notes are on the crystal's structure and ground state.", "The crystal's relaxation moved far from the starting structure.", "The magnetic order is undecided, since the lowest states are too close to rank with confidence.", "The gap depends on the order: in r²SCAN+U and on the same k-points, another state, with opposed spins and no net moment, has a gap that is 0.08 eV wider.", "The electrons with a U may settle in several states, and this is the lowest that a search found in this cell."]}, "run_times": {"this_property": ["r²SCAN single point (12 atoms, 32 k-points, spin-polarised): 2.0 min on 4 vCPUs (Intel Xeon).", "r²SCAN single point, 2 runs (12 atoms, 108 k-points, spin-polarised): 37 to 75 s each on 16 vCPUs.", "r²SCAN single point with electric field gradients (12 atoms, 108 k-points, spin-polarised): 94 s on 16 vCPUs (Intel Xeon).", "Together these used 63 vCPU-minutes."]}}